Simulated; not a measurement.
{"formula": "C4H5NO3", "space_group": "P2_12_12_1", "property": "band gap", "method": {"name": "HSE06, without phonons or spin–orbit coupling, but for the values that name the coupling", "program": "dft", "known_error": "In our tests on crystals of molecules or rare-gas atoms, HSE06's gap was 2 to 4.6 eV narrower than our G₀W₀'s and 3.8 narrower than one measured band gap, though 0.3 above one edge of absorption."}, "values": {"band_gap_eV": 5.82, "gap_type": "direct", "valence_top_at": "Γ", "conduction_bottom_at": "Γ", "least_direct_gap_eV": 5.82, "band_gap_with_spin_orbit_eV": 5.82}, "structure": {"cell": {"a": 5.36, "b": 6.984, "c": 12.285}, "sites": [["C", "4a", 0.0384, 0.1011, 0.2059], ["C", "4a", 0.1433, 0.5761, 0.4731], ["C", "4a", 0.176, 0.9593, 0.1363], ["C", "4a", 0.1831, 0.6663, 0.3636], ["H", "4a", 0.0171, 0.7766, 0.9205], ["H", "4a", 0.0169, 0.5362, 0.217], ["H", "4a", 0.1684, 0.2174, 0.2242], ["H", "4a", 0.1404, 0.3847, 0.8306], ["H", "4a", 0.1972, 0.8208, 0.3734], ["O", "4a", 0.1581, 0.8521, 0.9532], ["O", "4a", 0.1384, 0.1346, 0.6598], ["O", "4a", 0.2404, 0.4053, 0.0568], ["N", "4a", 0.0609, 0.9541, 0.0373]], "relaxed_in": "r²SCAN+rVV10", "starting_structure": "a measured one from the Crystallography Open Database"}, "ground_state": {"method": "r²SCAN+rVV10", "program": "dft", "energy_above_hull_meV_per_atom": 297, "band_gap_eV": 4.62, "magnetic_order": "none"}, "notes_on_the_results": {"notes": ["Spin–orbit coupling doesn't change the gap in r²SCAN on this structure, and so is taken not to change HSE06's.", "The remaining notes are on the crystal's structure and ground state.", "Its volume ends 6% smaller than in the measured structure from which it began. The calculation leaves out thermal and zero-point expansion.", "Another structure of this formula, a measured one (COD 2015322) in space group P2_1/c, made of separate C₄H₅O₃N molecules whose atoms are bonded differently, lies 80 meV per atom below the crystal."]}, "run_times": {"this_property": ["HSE06 single point with band energies (52 atoms, 18 k-points, bands at 10 k-points): 69 s on 16 vCPUs (Intel Xeon).", "r²SCAN single point (52 atoms, 24 k-points): 23 s on 4 vCPUs (Intel Xeon).", "r²SCAN single point (52 atoms, 80 k-points): 22 s on 16 vCPUs (Intel Xeon).", "r²SCAN single point with band energies, 3 runs (52 atoms, 24 k-points): from 24 s (bands at 17 k-points) to 33 s (bands at 62 k-points) on 16 vCPUs (Intel Xeon), summing to 87 s.", "r²SCAN+SOC single point with band energies (52 atoms, 24 k-points, with a search for the band edges over many further k-points): 2.4 min on 16 vCPUs (Intel Xeon).", "Together these used 87 vCPU-minutes.", "Of these, the runs added for a study of the band edges with spin–orbit coupling (methods run: r²SCAN, r²SCAN+SOC) used 69 vCPU-minutes.", "A calculation may also rest on runs that weren't added for it."]}}